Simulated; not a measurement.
{"formula": "UPS", "space_group": "P4/nmm", "property": "magnetic ground state among collinear orders", "method": {"name": "r²SCAN", "program": "dft", "known_error": "On compounds of Ce, Yb and the actinides in our tests, it told rightly whether a magnet has a net moment or is an antiferromagnet in 29 of 41, and gave moments to 30 of 43 that have no magnetic order."}, "notes": ["The moments are spins alone, and a site's is that within a sphere whose radius is about 0.4 of its atom's shortest bond.", "The values with spin–orbit coupling rest on a further run, with no atom moved and the spins started along c. All the others leave it out.", "The polarisation is averaged over about 0.1 eV.", "A real form can lie above another if it is made at high pressure or temperature. DFT can also misrank two forms, as r²SCAN puts rutile above anatase, and hcp Co above bcc.", "A partly filled 5f shell has several states in r²SCAN, and a calculation can end in one that is up to 0.1 eV per atom above the lowest, with another gap and another ranking of the magnetic orders. In our tests, r²SCAN's volumes for metals with moments on uranium ran from 4% too small to 7% too large.", "The moments on uranium are the spins alone, without the orbital moment, which opposes the spin and is usually as large or larger. The real moments on uranium, and their order, may be quite different, and in many such metals they vanish.", "DFT can miss strong correlation in the 5f bands of uranium, so the real states at the Fermi level may be quite different.", "r²SCAN can give a metal moments that are too large, or that the real one lacks, and can choose the wrong order."], "caution": "Some of these results are doubtful; see the notes after them.", "structure": {"origin_choice": 2, "cell": {"a": 3.805, "c": 8.289}, "sites": [["U", "2c", 0.25, 0.25, 0.2703], ["P", "2a", 0.75, 0.25, 0], ["S", "2c", 0.25, 0.25, 0.6301]], "relaxed_in": "r²SCAN", "starting_structure": "a measured one from the Crystallography Open Database"}, "values": {"magnetic_order": "ferromagnetic", "kind_of_order_is_decided_in_this_method": false, "net_moment_μB_per_formula_unit": 2.55, "magnetisation_T": 0.5, "site_moments_μB": {"U": 2.24, "P": -0.03, "S": -0.04}, "spin_polarisation_at_fermi_level_percent": 65, "with_spin_orbit": {"sizes_of_spin_moments_μB": {"U": 2.05}, "net_spin_moment_μB_per_formula_unit": 2.31}, "without_it_on_the_same_k_points": {"sizes_of_spin_moments_μB": {"U": 2.2}, "net_spin_moment_μB_per_formula_unit": 2.44}, "list_of_orders": [{"order": "parallel spins", "energy_meV_per_magnetic_atom": 0}, {"order": "spins opposed in none of the U–U pairs at 3.80 Å, all at 4.66 Å, none at 5.24 Å and none at 5.38 Å", "energy_meV_per_magnetic_atom": 1.1}, {"order": "spins opposed in 1/4 of the U–U pairs at 3.80 Å, 1/4 at 4.66 Å, 1/4 at 5.24 Å and half at 5.38 Å", "energy_meV_per_magnetic_atom": 37}, {"order": "spins opposed in none of the U–U pairs at 3.80 Å, none at 4.66 Å, all at 5.24 Å and none at 5.38 Å", "energy_meV_per_magnetic_atom": 40}, {"order": "spins opposed in half of the U–U pairs at 3.80 Å, half at 4.66 Å, half at 5.24 Å and all at 5.38 Å", "energy_meV_per_magnetic_atom": 70}]}, "measured": ["The measured magnetic order is ferromagnetic, by magnetic susceptibility, on a single crystal, at low temperature (Regmi et al., arXiv:2609.24897, 2026).", "The measured net moment is 1.03 μB per formula unit, along c, at 20 K, by vibrating-sample magnetometry, on a single crystal (Regmi et al., arXiv:2609.24897, 2026). In U the orbital moment opposes the spin and is often the larger, so the measured moment can't be compared with a calculated spin, and any nearness of the two is chance.", "A real order can be non-collinear, or repeat over a longer distance than any of the few arrangements that are calculated.", "A measured moment includes the orbital part, which a calculation without spin–orbit coupling leaves out.", "Measured: ordered moment 1.6 μB (ZrSiS type, for U).", "Measured: saturation moment per atom 0.3467 μB (5 K, spontaneous moment from easy-axis magnetisation).", "Measured: saturation moment per atom 0.3433 μB (single crystal, 20 K, vibrating-sample magnetometry)."], "ground_state": {"method": "r²SCAN", "program": "dft", "energy_above_hull_meV_per_atom": 21}, "notes_on_the_results": {"notes": ["By their coarse meshes of k-points, the list's energies can be several meV off.", "The crystal lies 21 meV per atom above another structure of this formula, one from our own calculations in space group I4mm.", "The magnetic order is undecided, since the lowest states are too close to rank with confidence. One of them has opposed spins and no net moment, and the values are for another. The pairs that S bridges at over 140° are U–S–U at 5.38 Å (146°).", "This is the lowest state found from eight collinear starts. The list's distances and energies, per U, are from rougher runs with fewer k-points, on the structure relaxed from parallel spins. With the two compared states relaxed and with the full k-points, the best other state lies 0.7 meV per U higher. The list leaves out further states, from +49 up.", "Spin–orbit coupling takes the ground state's density of states at the Fermi level from 0.46 to 0.60 per eV per atom."]}}